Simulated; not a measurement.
{"formula": "W3MoSe8", "space_group": "P-6m2", "property": "refractive index and optical absorption", "method": {"name": "r²SCAN+rVV10 by independent particles, moved to HSE06's gap, without excitons, local fields, phonons or spin–orbit coupling", "program": "dft", "known_error": "In our tests on 54 crystals with direct gaps over 1.2 eV, it missed the refractive index measured below the gap by 3% on average, while Abbe numbers were about a quarter too high, and absorption near the edge was often only half the measured."}, "notes": ["Local fields would lower the index and the absorption most for light polarised perpendicular to its layers. In our tests on four layered semiconductors, that index less the one within the layers was 0.2 to 0.6 too high, so a large birefringence may be half the real one, and a small one many times too small or of the wrong sign. If p, d or f levels of W form a band edge, spin–orbit coupling mixes them, which can brighten a weak or forbidden transition, though not one that parity forbids, and can shrink the spread between polarisations.", "The onsets share the error of HSE06's gap. In our tests on 150 semiconductors to which it gave 1 to 4 eV, HSE06 missed the measured gap by 0.3 eV on average, and was up to about 1 eV too narrow in ionic ones."], "caution": "Some of these results are doubtful; see the notes after them.", "values": {"refractive_index_at_long_wavelengths": 3.49, "electronic_permittivity": 12.2, "refractive_index_at_589_nm": 4.31, "refractive_index_at_589_nm_by_polarisation": {"across c": 4.75, "along c": 3.29}, "birefringence_at_long_wavelengths": 0.69, "birefringence_at_589_nm": 1.46, "abbe_number": null, "onset_of_direct_absorption_at_1_per_μm_eV": 1.91, "onset_above_band_gap_eV": 0.48, "onset_of_direct_absorption_at_10_per_μm_eV": 2.07, "direct_absorption_at_589_nm_per_μm": 12, "efficiency_of_an_ideal_solar_cell_0.5_μm_thick_by_direct_absorption_percent": 19.1}, "structure": {"cell": {"a": 3.301, "c": 26.27}, "sites": [["W", "1a", 0, 0, 0], ["W", "2h", "1/3", "2/3", 0.2502], ["Mo", "1b", 0, 0, 0.5], ["Se", "2g", 0, 0, 0.1868], ["Se", "2g", 0, 0, 0.3136], ["Se", "2h", "1/3", "2/3", 0.0634], ["Se", "2h", "1/3", "2/3", 0.4369]], "relaxed_in": "r²SCAN+rVV10", "starting_structure": "a calculated one from the Alexandria database"}, "ground_state": {"method": "r²SCAN+rVV10", "program": "dft", "energy_above_hull_meV_per_atom": 1, "magnetic_order": "none"}, "notes_on_the_results": {"notes": ["Every transition is moved up by 0.31 eV, which makes the least direct gap 1.63 eV, as in HSE06. The band gap in HSE06 is 1.43 eV, and without phonons nothing is absorbed between the two.", "The transition across r²SCAN+rVV10's least direct gap, at K, is weak: its Kane energy 2|p|²/m is 0.08 eV, as a mean over polarisations (0.12 across c and 0.00 along c). The first transition at that point whose mean Kane energy is 1 eV or more lies 0.30 eV higher.", "Some polarisation reaches 1 per μm at 1.90 eV, and at 2.57 eV all of them do, a spread of 0.68 eV. By axis, it is first reached at 1.90 eV across c and 2.57 eV along c.", "Up to 9 eV, the mean ε₂, smoothed, has peaks of 16 at 3.4 eV, 15 at 4.8 eV and 13 at 6.1 eV.", "Light of 589 nm lies above the direct gap, so the index there is the real part of a complex one, which we haven't tested and which can change fast with the wavelength. The mean index rises by 0.2841 from 656 to 486 nm, for an Abbe number of 11.6, which doesn't count, since the crystal absorbs at or near those wavelengths.", "Sunlight (AM1.5G) offers 31.8 mA/cm² above the band gap of 1.43 eV, of which a film 500 nm thick on a mirror, with no reflection at its front, absorbs 18.6 by direct transitions. With only the radiative loss of a perfect absorber with that gap, a film's efficiency would be 19.1%.", "Spin–orbit coupling, which is left out, narrows the least direct gap by 0.26 eV, and may move the onsets by as much.", "The remaining notes are on the crystal's structure and ground state.", "The crystal's relaxation began in space group P3m1 with 12 atoms in the primitive cell, and ended within 0.03 Å of the higher symmetry of space group P-6m2.", "At its size, the gap in r²SCAN+rVV10 is typically 20 to 40% too narrow, by our tests, and can be under half the real one."]}, "run_times": {"this_property": ["HSE06 single point with band energies (12 atoms, 64 k-points, bands at 5 k-points): 69 s on 16 vCPUs (AMD EPYC).", "r²SCAN+rVV10 single point with independent-particle optics, 2 runs (12 atoms, 162 k-points): 49 s (1 k-point for the optics, 38 empty bands) and 12 min (68 empty bands) on 4 vCPUs (AMD EPYC).", "Together these used 69 vCPU-minutes."]}}